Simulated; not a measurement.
{"formula": "C12H14ClN5O2S", "space_group": "P-1", "property": "relaxed structure and formation energy", "method": {"name": "r²SCAN+rVV10", "program": "dft", "known_error": "On molecular and organic crystals with hydrogen in our tests, none with a Hubbard U, it put 14 formation energies 0.1 eV per atom below their measured enthalpies, and made volumes 5% too small, on average. Its competing phases and elements may have used any of our builds. Put on one zero, their energies agreed within 0.13 meV per atom in nine of ten, but about one magnetic run in fifty ended in another state."}, "notes": ["The hull is built from a list of measured and predicted phases of these elements, in the same method. Most of those were relaxed by a learned potential and then loosely by DFT, which in a few left the potential's cell as it was.", "The formation energy leaves out zero-point energy, which matters with so much hydrogen, and in our tests those of compounds rich in N–H bonds lay 0.06 to 0.19 eV per atom below their measured enthalpies.", "The cohesive energy is relative to free atoms, and not to free molecules.", "An organic compound can lie far above the hull and still keep, since its bonds change only over high barriers.", "The groups are judged by their atoms' distances, and leave out bonds to metals.", "A label such as C1 counts that element's sites, in the structure's order.", "The formation energy is relative to graphite, H₂ molecules, O₂ molecules, N₂ molecules, orthorhombic S₈ and Cl₂ molecules.", "Our list of phases has no other structure of this formula, so none was compared.", "In a crystal of molecules, the gap in r²SCAN+rVV10 was typically 35 to 45% narrower than by G₀W₀ in our tests."], "structure": {"cell": {"a": 7.198, "b": 8.826, "c": 11.398, "alpha": 89.1, "beta": 96.47, "gamma": 102.86}, "sites": [["C", "2i", 0.1134, 0.4777, 0.2926], ["C", "2i", 0.1674, 0.2299, 0.3834], ["C", "2i", 0.1947, 0.1194, 0.2136], ["C", "2i", 0.226, -0.0008, 0.1331], ["C", "2i", 0.2446, 0.0359, 0.8181], ["C", "2i", 0.2575, 0.9733, 0.9312], ["C", "2i", 0.3054, 0.5961, 0.3164], ["C", "2i", 0.2757, 0.9538, 0.7226], ["C", "2i", 0.304, 0.829, 0.9484], ["C", "2i", 0.3211, 0.8096, 0.7406], ["C", "2i", 0.3365, 0.7467, 0.8524], ["C", "2i", 0.4268, 0.5989, 0.2231], ["H", "2i", 0.0276, 0.4858, 0.3643], ["H", "2i", 0.0899, 0.3286, 0.0084], ["H", "2i", 0.0364, 0.4998, 0.2084], ["H", "2i", 0.1143, 0.8919, 0.1363], ["H", "2i", 0.1226, 0.9099, 0.4265], ["H", "2i", 0.2224, 0.3717, 0.9126], ["H", "2i", 0.2091, 0.1485, 0.8063], ["H", "2i", 0.2791, 0.7126, 0.3263], ["H", "2i", 0.3448, 1.0103, 0.4586], ["H", "2i", 0.2625, 0.0034, 0.6355], ["H", "2i", 0.3149, 0.7773, 0.0347], ["H", "2i", 0.3655, 0.9719, 0.162], ["H", "2i", 0.3846, 0.5692, 0.399], ["H", "2i", 0.374, 0.6352, 0.8661], ["O", "2i", 0.0887, 0.3567, 0.9258], ["O", "2i", 0.2213, 0.062, 0.0185], ["N", "2i", 0.1416, 0.3208, 0.2896], ["N", "2i", 0.1592, 0.2543, 0.1845], ["N", "2i", 0.1989, 0.0987, 0.3325], ["N", "2i", 0.2424, 0.9693, 0.3906], ["N", "2i", 0.5227, 0.6007, 0.1483], ["S", "2i", 0.1725, 0.2671, 0.5273], ["Cl", "2i", 0.357, 0.7063, 0.6187]], "relaxed_in": "r²SCAN+rVV10", "before_relaxation": {"source": "a measured one from the Crystallography Open Database", "space_group": "P-1", "cell": {"a": 7.33, "b": 8.944, "c": 11.734, "alpha": 90.76, "beta": 94.21, "gamma": 99.01}, "sites": [["C", "2i", 0.0999, 0.4745, 0.3015], ["C", "2i", 0.1578, 0.2273, 0.3816], ["C", "2i", 0.1883, 0.1207, 0.2131], ["C", "2i", 0.2245, 0.002, 0.1311], ["C", "2i", 0.2533, 0.05, 0.8263], ["C", "2i", 0.2573, 0.9807, 0.9319], ["C", "2i", 0.2821, 0.5851, 0.3243], ["C", "2i", 0.2876, 0.9725, 0.7302], ["C", "2i", 0.3029, 0.837, 0.9402], ["C", "2i", 0.3278, 0.8279, 0.7381], ["C", "2i", 0.3373, 0.76, 0.8435], ["C", "2i", 0.3992, 0.589, 0.2291], ["H", "2i", 0.0204, 0.4839, 0.3629], ["H", "2i", 0.035, 0.384, 0.002], ["H", "2i", 0.0361, 0.4997, 0.2307], ["H", "2i", 0.13, 0.9131, 0.1323], ["H", "2i", 0.132, 0.912, 0.398], ["H", "2i", 0.194, 0.37, 0.928], ["H", "2i", 0.2275, 0.1483, 0.8208], ["H", "2i", 0.2542, 0.6859, 0.3385], ["H", "2i", 0.268, 0.991, 0.445], ["H", "2i", 0.2836, 0.0182, 0.6595], ["H", "2i", 0.3104, 0.7921, 0.0111], ["H", "2i", 0.3444, 0.9724, 0.1509], ["H", "2i", 0.3491, 0.5553, 0.3925], ["H", "2i", 0.3668, 0.6628, 0.849], ["O", "2i", 0.0869, 0.3796, 0.9401], ["O", "2i", 0.2207, 0.067, 0.021], ["N", "2i", 0.136, 0.3188, 0.2936], ["N", "2i", 0.154, 0.2552, 0.1891], ["N", "2i", 0.1909, 0.0987, 0.3279], ["N", "2i", 0.2291, 0.9665, 0.3794], ["N", "2i", 0.4918, 0.5954, 0.1556], ["S", "2i", 0.1565, 0.2618, 0.5215], ["Cl", "2i", 0.3704, 0.7315, 0.6157]]}}, "values": {"formation_energy_eV_per_atom": -0.117, "energy_above_hull_meV_per_atom": 296, "cohesive_energy_eV_per_atom": 4.67, "band_gap_eV": 3.65, "gap_is_direct": false, "least_direct_gap_eV": 3.66, "density_g_per_cm3": 1.55, "volume_Å3_per_atom": 10.02, "magnetic_order": "none", "covalent_groups_of_non_metals_per_formula_unit": {"C12H12ClN5OS": 1, "H2O": 1}, "dimensions_of_bonding": 0, "is_polar": false, "nearest_neighbours_Å": {"H–O": 0.97, "H–N": 1.02, "C–H": 1.08, "C–N": 1.15, "C–O": 1.36, "C–C": 1.38, "C–S": 1.67, "C–Cl": 1.75}, "neighbours": {"C1": "2 H at 1.09 Å (110° apart), 1 N at 1.44 Å and 1 C at 1.53 Å (N–C–C 111°)", "C2": "2 N at 1.35 and 1.38 Å (103° apart) and 1 S at 1.67 Å", "C3": "2 N at 1.30 and 1.36 Å and 1 C at 1.48 Å", "C4": "2 H at 1.10 Å (108° apart), 1 O at 1.41 Å and 1 C at 1.48 Å (O–C–C 107°)", "C5, C8, C9 and C11": "1 H at 1.08 Å and 2 C at 1.38 to 1.40 Å (C–C–C 119 to 120°)", "C6": "1 O at 1.36 Å and 2 C at 1.39 and 1.40 Å", "C7": "2 H at 1.10 Å (107° apart) and 2 C at 1.45 and 1.53 Å (C–C–C 113°)", "C10": "2 C at 1.38 and 1.39 Å (121° apart) and 1 Cl at 1.75 Å", "C12": "1 N at 1.15 Å and 1 C at 1.45 Å (N–C–C 180°)", "H1, H3, H4, H7, H8, H10, H11, H12, H13 and H14": "1 C at 1.08 to 1.10 Å", "H2": "1 O at 0.97 Å, facing 1 N at 2.14 Å (O–H···N 166°)", "H5": "1 N at 1.03 Å, facing 1 S at 2.44 Å (N–H···S 167°)", "H6": "1 O at 0.97 Å, facing 1 N at 2.00 Å (O–H···N 169°)", "H9": "1 N at 1.02 Å, facing 1 Cl at 3.10 Å (N–H···Cl 111°, beyond van der Waals contact)", "O1": "2 H at 0.97 Å (103° apart)", "O2": "2 C at 1.36 and 1.41 Å (117° apart)", "N1 and N3": "2 C at 1.35 to 1.44 Å and 1 N at 1.37 to 1.39 Å", "N2": "1 C at 1.30 Å and 1 N at 1.37 Å (C–N–N 105°)", "N4": "2 H at 1.02 and 1.03 Å (107° apart) and 1 N at 1.39 Å", "N5": "1 C at 1.15 Å", "S": "1 C at 1.67 Å", "Cl": "1 C at 1.75 Å"}, "lowest_mixture_of_other_formulas": [{"formula": "NH4CH2O2N", "space_group": "Ibam", "share_of_atoms": 0.314, "formation_energy_eV_per_atom": -0.731, "structure_is_from": "the Materials Project"}, {"formula": "C", "share_of_atoms": 0.295}, {"formula": "NH4Cl", "space_group": "P-43m", "share_of_atoms": 0.171, "formation_energy_eV_per_atom": -0.706, "structure_is_from": "the Materials Project"}, {"formula": "C3H6N6", "space_group": "P2_1/c", "share_of_atoms": 0.095, "formation_energy_eV_per_atom": -0.23}, {"formula": "(NH4)2S5", "space_group": "P2_1/c", "share_of_atoms": 0.071, "formation_energy_eV_per_atom": -0.3, "structure_is_from": "the Materials Project"}, {"formula": "(NH4)2S", "space_group": "Fm-3m", "share_of_atoms": 0.052, "formation_energy_eV_per_atom": -0.377, "structure_is_from": "OQMD"}], "energy_above_that_mixture_meV_per_atom": 296}, "measured": ["Measured at an unlisted temperature: a = 7.330 Å, b = 8.944 Å, c = 11.734 Å, α = 90.76°, β = 94.21° and γ = 99.01° (He et al., Acta Crystallographica E, 2006; COD 2208836). The relaxed volume is 7.4% smaller. In the measured cell, the relaxed fractional coordinates put every atom but H within 0.27 Å of its measured place, and every H within 0.69 Å. A measured place of H is often rough, above all where it was found with X-rays, which hardly see H and put it too near the atom that it is bonded to."], "notes_on_the_results": {"notes": ["DFT reaches this structure both by itself and after a learned potential has taken the relaxation's first steps. No distortion of lower symmetry was looked for, except any that an order of spins or orbitals brings, so the crystal may be unstable against one.", "Its volume ends 7% smaller than in the measured structure from which it began. The calculation leaves out thermal and zero-point expansion.", "The strongest bonds, judged by their lengths, form separate C₁₂H₁₂ON₅SCl and H₂O groups, and the shortest contact between those is H–N at 2.00 Å. Between atoms other than H it is O–N at 2.95 Å.", "No moments survive from a start with parallel spins.", "The band gap is indirect, from a point near k = (−0.34, 0.02, 0.16) to the zone-boundary point k = (0.5, 0, −0.5). At their nearest, the two edges' k-points lie 0.23 Å⁻¹ apart. The least direct gap lies at the zone-boundary point k = (0.5, 0, −0.5). Here k is in the reciprocal axes of the conventional cell."]}, "run_times": {"relaxation_and_ground_state": ["The learned potential PET-MAD, first guess at the structure, which DFT may not use (70 atoms): 68 s on 4 vCPUs (AMD EPYC).", "r²SCAN+rVV10 single point, 2 runs (70 atoms, spin-polarised): 14 s (12 k-points) and 16 s (18 k-points) on 16 vCPUs (AMD EPYC).", "r²SCAN+rVV10 relaxation, 5 runs (70 atoms): from 15 s (18 k-points, 2 steps) to 56 s (72 k-points, 2 steps) on 16 vCPUs, summing to 2.8 min.", "r²SCAN+rVV10 single point with band energies, 3 runs (70 atoms, 18 k-points): from 22 s (bands at 38 k-points) to 25 s (bands at 66 k-points) on 16 vCPUs (AMD EPYC), summing to 71 s.", "Together these used 76 vCPU-minutes."]}}